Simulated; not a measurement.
{"capacitor": "A film of tetragonal (P4mm) BaTiO₃ (001), 17 cation planes thick, ending in BaO, at the polar bulk's lattice, between NiO₂-ended LaNiO₃(001) electrodes", "model": "It's a periodic stack at 0 K, which starts as one domain with abrupt, coherent interfaces, though the search may move their outermost anions. One slab of the electrode joins the film's top to the next image's bottom, which shorts the capacitor. The cell's area is 15.7 Å², each plane has 1 of the film's cations, and the electrodes are strained onto it. All but three planes at each face of the film move sideways as one, so in its middle the octahedra can't tilt, nor the film polarise in its plane. Each electrode is centred on the fourfold axis of a simple perovskite's cell, and the stack is held to whatever symmetry it has.", "method": "Plane-wave PAW DFT in VASP 6.6.1 at 520 eV, with 6 irreducible k-points, Gaussian smearing of 0.15 eV and no spin. For each face the learned potential PET-MAD proposed structures, from the registries that keep a simple perovskite's fourfold axis, at one orientation of the electrode. The whole stack's atoms and its third cell vector were then relaxed in r²SCAN+rVV10, with PET-MAD proposing the steps. Every other method is a single point on that structure. A barrier is the distance from the Fermi level to the film's band edge, extrapolated to its outermost cations along the straight line of the electrostatic potential at its middle's atoms, whose slope is the field. In a polar (001) fluorite that line is fitted with a tail from each face, which falls to 31% a plane, so its field is the one that the middle would have without the faces' distortions. r²SCAN+rVV10's edges are those of a crystal that repeats the film's middle, on a Γ-centred mesh and without spin–orbit coupling. Each other method's edges are those, moved by its difference from r²SCAN+rVV10 in the bulk. r²SCAN+rVV10, PBEsol, LDA and RPBE, whose gaps are too small, are each self-consistent in the whole stack. The values with HSE06's edges keep r²SCAN+rVV10's potential and Fermi level in the stack. The polarisation is the Berry phase of the crystal that repeats the middle, and the displacement field adds the electrons' response to the film's field, by PBEsol's optical permittivity. A layer's offset is null where it lacks a fifth or more of the bulk's anions. A contact is a pair within 1.2 times the sum of its covalent radii, and isn't a bond where anions lie between two metals.", "known_errors": "These ideal interfaces miss our marks against measured ones, which are rough, oxidised and full of defects. Our 52 barriers with HSE06's edges are a mean of 0.6 eV (28%) off, counting three that we couldn't calculate as wholly wrong, and their changes between electrodes 0.47 eV (94%), with 71% of signs right. In GaN the Fermi level always came out too near the valence band, by up to 1.2 eV. In our own tests, HSE06 in the whole stack differed from its edges alone by a mean of 0.15 eV, and by up to 0.7 (25%). An electrode twice as thick moved two stacks' barriers by up to 0.07 eV (3%), and Quantum ESPRESSO matched VASP's PBEsol barriers to a mean of 0.01 eV (under 1%). The barriers' changes on switching also miss our mark. Eight are a mean of 0.7 eV (130%) from measured ones, which is worse than guessing no change. SrRuO₃'s screening length on BaTiO₃ is 2.1 and 3.4 times two measured ones. An electrode twice as thick moved two stacks' changes by 0.05 eV (14 and 10%). Faces of nearly the same energy can have very different barriers, and the search can miss a lower one. Between HfO₂, Hf₀.₅Zr₀.₅O₂ and ZrO₂ on one electrode, beyond the usual shift between those films, 30% of the barriers differed by over 0.25 eV (14% of their mean), and the worst by 2.5 eV, which can reverse the change on switching. So such a difference may come from the face that was found, and not from the film or electrode.", "numerical_checks": "The relaxation took 8 DFT points, and left a largest force of 0.039 eV/Å. A single point with spin ended with moments of up to 0.97 µB, on Ni, and an energy 0.611 eV a cell lower. A finer k-mesh moves PBEsol's barriers by up to 0.034 eV (1.9% of its gap), and the voltage across the film from -0.517 to -0.566 V (by 10%). Spin moves r²SCAN+rVV10's barriers by up to 0.121 eV (5.4% of its gap), and the voltage across the film from -0.762 to -0.757 V (by 1%).", "doubts": ["Some of these results are doubtful; see the notes after them."], "the_film's_bulk": {"lattice": "stress-free", "atoms_in_its_cell": 5, "that_cell's_r²SCAN+rVV10_edges_A": [3.965, 3.965, 4.061], "angles_deg": [90.0, 90.0, 90.0], "gaps_eV": {"r²SCAN+rVV10": 2.23, "PBEsol": 1.83, "LDA": 1.78, "RPBE": 1.91, "TASK": 2.62, "HSE06": 3.33}, "the_polar_phase's_r²SCAN+rVV10_polarisation_across_the_film_uC_per_cm2": 34.4, "its_PBEsol_optical_permittivity": 5.65}, "the_electrodes": {"crystal": "cubic perovskite LaNiO₃", "face": "NiO₂-ended LaNiO₃(001)", "r²SCAN+rVV10_bulk_a_b_c_A": [3.795, 3.795, 3.795], "principal_strains_to_fit_the_film_percent": [4.5, 4.5], "atomic_planes": 7, "atoms_in_its_first_plane": {"Ni": 1, "O": 2}}, "on_switching": {"about": "The downward state is the upward one inverted. Each electrode keeps one registry in both polarities, but its bonding can change. The effective screening length is ε₀ times the barrier's change over the displacement field's, and is negative where that bonding outweighs the imperfect screening.", "either_electrode": {"electron_barrier_with_the_polarisation_pointing_away_less_towards_it_eV": {"r²SCAN+rVV10": 0.76, "PBEsol": 0.52, "LDA": 0.5, "RPBE": 0.57, "the_methods_agree_in_sign": "yes", "PBEsol_on_a_finer_k-mesh": 0.57, "r²SCAN+rVV10_with_spin": 0.76}, "r²SCAN+rVV10_effective_screening_length_A": 0.154}}, "polarised_upwards": {"outcome": "It stays polar, with 67% of the bulk's polarisation across its middle.", "between_the_outermost_cation_planes_A": 32.19, "barriers_at_the_bottom_and_top_eV": {"HSE06's edges on r²SCAN+rVV10's line-up": {"for_electrons": [2.48, 1.72], "for_holes": [0.83, 1.59]}, "r²SCAN+rVV10": {"for_electrons": [2.09, 1.33], "for_holes": [0.11, 0.88]}, "PBEsol": {"for_electrons": [1.66, 1.15], "for_holes": [0.14, 0.66]}, "LDA": {"for_electrons": [1.61, 1.11], "for_holes": [0.15, 0.64]}, "RPBE": {"for_electrons": [1.75, 1.18], "for_holes": [0.14, 0.71]}, "PBEsol_on_a_finer_k-mesh": {"for_electrons": [1.68, 1.11], "for_holes": [0.13, 0.69]}, "r²SCAN+rVV10_with_spin": {"for_electrons": [2.21, 1.45], "for_holes": [0.0, 0.75]}}, "upward_field_in_the_film_MV_per_cm": {"r²SCAN+rVV10": -2.4, "PBEsol": -1.6, "LDA": -1.5, "RPBE": -1.8}, "r²SCAN+rVV10_in_the_middle": {"upward_polarisation_of_its_structure_at_no_field_uC_per_cm2": 23.1, "upward_displacement_field_uC_per_cm2": 21.9, "strain_across_the_film_percent": -0.9}, "r²SCAN+rVV10_cation_planes_from_the_bottom": {"height_A": [0.0, 2.05, 4.01, 6.08, 8.03, 10.1, 12.06, 14.13, 16.09, 18.16, 20.11, 22.18, 24.13, 26.19, 28.15, 30.21, 32.19], "cations'_offset_above_their_layer's_anions_A": [0.04, 0.07, 0.07, 0.09, 0.07, 0.09, 0.07, 0.09, 0.07, 0.09, 0.07, 0.09, 0.07, 0.09, 0.07, 0.09, 0.1], "that_offset_in_the_bulk_A": [0.13, 0.14, 0.13, 0.14, 0.13, 0.14, 0.13, 0.14, 0.13, 0.14, 0.13, 0.14, 0.13, 0.14, 0.13, 0.14, 0.13], "states_at_the_Fermi_level_per_eV_and_cation": [0.0092, 0.015, 0.0018, 0.0019, 0.00021, 0.00026, 2.1e-05, 4.2e-05, 2.1e-06, 4.8e-05, 2.4e-06, 0.00035, 2.2e-05, 0.0031, 0.00024, 0.031, 0.0025], "cations'_mean_Bader_charge_e": [1.57, 2.29, 1.56, 2.3, 1.56, 2.3, 1.56, 2.3, 1.56, 2.3, 1.56, 2.3, 1.56, 2.3, 1.56, 2.3, 1.56]}, "r²SCAN+rVV10_interfaces": {"bottom": {"outermost_cations_to_the_electrode's_first_plane_A": 2.02, "that_plane's_buckling_A": 0.22, "outermost_non-metals'_heights_beyond_those_cations_A": {"O": [0.04]}, "contacts_from_the_film_to_the_electrode": [{"pair": "O–Ni", "per_nm2": 6.4, "shortest_and_mean_A": [1.83, 1.83]}, {"pair": "Ba–O", "per_nm2": 25.4, "shortest_and_mean_A": [2.88, 2.88]}, {"pair": "Ba–Ni", "per_nm2": 25.4, "shortest_and_mean_A": [3.37, 3.37]}, {"pair": "Ba–La", "per_nm2": 6.4, "shortest_and_mean_A": [3.74, 3.74]}], "Bader_charge_of_the_electrode's_nearer_half_e_per_nm2": -1.23, "outermost_non-metals'_mean_Bader_charges_e": {"O": -1.17}, "search": "Of 2 structures relaxed on PET-MAD, no other was distinct and low enough to try in DFT."}, "top": {"outermost_cations_to_the_electrode's_first_plane_A": 1.93, "that_plane's_buckling_A": 0.15, "outermost_non-metals'_heights_beyond_those_cations_A": {"O": [-0.1]}, "contacts_from_the_film_to_the_electrode": [{"pair": "O–Ni", "per_nm2": 6.4, "shortest_and_mean_A": [1.93, 1.93]}, {"pair": "Ba–O", "per_nm2": 25.4, "shortest_and_mean_A": [2.8, 2.8]}, {"pair": "Ba–Ni", "per_nm2": 25.4, "shortest_and_mean_A": [3.35, 3.35]}, {"pair": "Ba–La", "per_nm2": 6.4, "shortest_and_mean_A": [3.67, 3.67]}], "Bader_charge_of_the_electrode's_nearer_half_e_per_nm2": -1.97, "outermost_non-metals'_mean_Bader_charges_e": {"O": -1.19}, "search": "Of 2 structures relaxed on PET-MAD, no other was distinct and low enough to try in DFT."}}, "r²SCAN+rVV10_structure": {"formula": "Ba9O36Ti8Ni4La3", "cell_A": [[3.965, 0.0, 0.0], [0.0, 3.965, 0.0], [0.0, 0.0, 47.033]], "atoms_x_y_z_A": "O 0.00 1.98 -5.65; O 1.98 3.97 -5.65; Ni 1.98 1.98 -5.61; O 1.98 1.98 -3.78; La 0.00 3.97 -3.74; O 0.00 1.98 -2.09; O 1.98 3.97 -2.09; Ni 1.98 1.98 -1.87; O 1.98 1.98 -0.04; Ba 0.00 3.97 0.00; O 1.98 3.97 1.98; O 0.00 1.98 1.98; Ti 1.98 1.98 2.05; O 1.98 1.98 3.94; Ba 0.00 3.97 4.01; O 1.98 3.97 5.99; O 0.00 1.98 5.99; Ti 1.98 1.98 6.08; O 1.98 1.98 7.96; Ba 0.00 3.97 8.03; O 1.98 3.97 10.01; O 0.00 1.98 10.01; Ti 1.98 1.98 10.10; O 1.98 1.98 11.99; Ba 0.00 3.97 12.06; O 1.98 3.97 14.04; O 0.00 1.98 14.04; Ti 1.98 1.98 14.13; O 1.98 1.98 16.02; Ba 0.00 3.97 16.09; O 1.98 3.97 18.06; O 0.00 1.98 18.06; Ti 1.98 1.98 18.16; O 1.98 1.98 20.04; Ba 0.00 3.97 20.11; O 1.98 3.97 22.09; O 0.00 1.98 22.09; Ti 1.98 1.98 22.18; O 1.98 1.98 24.06; Ba 0.00 3.97 24.13; O 1.98 3.97 26.10; O 0.00 1.98 26.10; Ti 1.98 1.98 26.19; O 1.98 1.98 28.08; Ba 0.00 3.97 28.15; O 1.98 3.97 30.11; O 0.00 1.98 30.11; Ti 1.98 1.98 30.21; O 1.98 1.98 32.09; Ba 0.00 3.97 32.19; Ni 1.98 1.98 34.02; O 0.00 1.98 34.17; O 1.98 3.97 34.17; La 0.00 3.97 35.85; O 1.98 1.98 35.88; Ni 1.98 1.98 37.73; O 0.00 1.98 37.75; O 1.98 3.97 37.75; O 1.98 1.98 39.57; La 0.00 3.97 39.58"}}, "notes_on_the_results": {"doubts": ["In this stack, spin moves r²SCAN+rVV10's barriers by up to 0.121 eV (5.4% of its gap), and the voltage across the film from -0.762 to -0.757 V (by 1%).", "In this stack, in r²SCAN+rVV10 a band edge at a face is within 0.3 eV of the Fermi level or past it, so carriers may spill into the film and screen it more than they would with the true gap."]}, "run_times": ["r²SCAN+rVV10 relaxation of the film's bulk crystal in VASP (5 atoms): 494 s on 32 vCPUs (AMD EPYC).", "r²SCAN+rVV10, PBEsol, LDA, RPBE, TASK band edges of the film's bulk crystal in VASP (5 atoms): 51 s on 32 vCPUs (AMD EPYC).", "HSE06 band edges of the film's bulk crystal in VASP (5 atoms): 881 s on 32 vCPUs (AMD EPYC).", "r²SCAN+rVV10 Berry phases and PBEsol optical permittivity of the film's bulk crystal in VASP (5 atoms): 1,003 s on 32 vCPUs (AMD EPYC).", "r²SCAN+rVV10 relaxation of an electrode's bulk crystal in VASP (5 atoms): 540 s on 16 vCPUs (AMD EPYC).", "search for an interface's structure with the learned potential PET-MAD, 2 runs (35 atoms): 47 to 49 s each on 8 vCPUs (AMD EPYC).", "first relaxation of a capacitor with the learned potential PET-MAD (60 atoms): 10 s on 8 vCPUs (AMD EPYC).", "r²SCAN+rVV10 relaxation of a capacitor in VASP, with steps from PET-MAD, 2 runs (60 atoms): 870 to 3,050 s each on 32 vCPUs (AMD EPYC).", "r²SCAN+rVV10 single point of a capacitor in VASP, with Bader charges by critic2 (60 atoms): 453 s on 32 vCPUs (AMD EPYC).", "PBEsol, LDA, RPBE single points of a capacitor in VASP (60 atoms): 353 s on 32 vCPUs (AMD EPYC).", "PBEsol single point of a capacitor in VASP (60 atoms): 232 s on 32 vCPUs (AMD EPYC).", "r²SCAN+rVV10 single point of a capacitor with spin in VASP (60 atoms): 1,071 s on 32 vCPUs (AMD EPYC).", "single points of a capacitor in VASP, with no result: 473 s on 32 vCPUs (AMD EPYC).", "r²SCAN+rVV10 band edges and Berry phase of a crystal that repeats the film's middle in VASP (5 atoms): 110 s on 32 vCPUs (AMD EPYC)."]}